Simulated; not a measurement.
{"formula": "La2Ni3IrAs4", "space_group": "P-4m2", "property": "plasma frequency and Fermi velocity", "method": {"name": "r²SCAN", "program": "The DFT code and BoltzTraP2 26.3.1", "known_error": "In our tests on 28 metals, its plasma frequencies missed the measured ones by 13% in the median and were mostly too high, most of all in the magnets Fe and FeSn, at 1.7 and 2.6 times the measured."}, "notes": ["BoltzTraP2 interpolated the bands from 765 irreducible k-points. The sums over the Fermi surface are at 300 K, without spin–orbit coupling. The plasma frequency is Drude's, unscreened. All electrons are taken to have one mean free path λ, which isn't calculated. Correlations that make electrons heavier are left out.", "These are the figures of the magnetic order that is given, and can change much with that order.", "The remaining notes are on the crystal's structure and ground state.", "r²SCAN can give a metal moments that are too large, or that the real one lacks, and can choose the wrong order."], "caution": "The crystal's structure or ground state is in some doubt; see the notes after the results.", "values": {"plasma_frequency_eV": 3.16, "rms_fermi_velocity_1e5_m_per_s": 4.73, "resistivity_times_mean_free_path_1e-16_ohm_m2": 25.9, "lowest_plasma_frequency_eV": 2.83, "highest_plasma_frequency_eV": 3.31, "resistivity_times_mean_free_path_along_best_axis_1e-16_ohm_m2": 22.8, "resistivity_times_mean_free_path_along_worst_axis_1e-16_ohm_m2": 35.6, "spin_polarisation_of_current_percent": 30}, "structure": {"cell": {"a": 4.257, "c": 9.651}, "sites": [["La", "2g", 0, 0.5, 0.2541], ["Ni", "1a", 0, 0, 0], ["Ni", "2g", 0, 0.5, 0.6124], ["Ir", "1b", 0.5, 0.5, 0], ["As", "1c", 0.5, 0.5, 0.5], ["As", "1d", 0, 0, 0.5], ["As", "2g", 0, 0.5, 0.8615]], "relaxed_in": "r²SCAN", "starting_structure": "a calculated one from the Alexandria database"}, "ground_state": {"method": "r²SCAN", "program": "dft", "energy_above_hull_meV_per_atom": 36, "magnetic_order": "ferromagnetic", "kind_of_order_is_decided_in_this_method": false}, "notes_on_the_results": {"notes": ["The plasma frequency is 3.31 eV in the ab plane and 2.83 along c, with a root mean square of 3.16.", "The resistivity times λ is 22.8 × 10⁻¹⁶ Ω m² in the ab plane and 35.6 along c, with a harmonic mean of 25.9.", "The mean plasma frequency is 2.55 eV for the majority spin and 1.87 eV for the minority spin, which add in squares. In these sums the two spins have 0.19 and 0.11 states per eV and atom, with root-mean-square velocities of 4.79 and 4.62 × 10⁵ m/s. With one relaxation time, the current's spin polarisation is 30%, in favour of the majority spin.", "The remaining notes are on the crystal's structure and ground state.", "The magnetic order is undecided, since the lowest states are too close to rank with confidence."]}, "run_times": {"this_property": ["r²SCAN single point with band energies, 8 runs (10 atoms, 512 k-points, spin-polarised): from 32 s (bands at 56 k-points) to 75 s (bands at 320 k-points) on 16 vCPUs (AMD EPYC), summing to 7.4 min.", "BoltzTraP2, band interpolation and Boltzmann transport, 4 runs (10 atoms, 12 bands): from 6 s (56 irreducible k-points) to 11 s (765 irreducible k-points) on 4 vCPUs (AMD EPYC), summing to 31 s.", "Together these used 2.0 vCPU-hours."]}}